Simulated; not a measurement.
{"formula": "C15H12BrN3O", "space_group": "P2_1", "property": "orbital make-up of the electronic states", "method": {"name": "r²SCAN+rVV10, with Löwdin's projections of the states", "program": "our DFT code", "known_error": "In our tests on 61 crystals, our DFT code and VASP agreed within 0.05 eV on a centre and 1 point on a share nine times in ten, but another choice of orbitals often changes a share by 10 to 60% of itself, and typically moves a centre by 0.1 eV, or by 0.3 for an early metal's d and 0.7 for a metal's p."}, "notes": ["Our DFT code projects the states on free atoms' orbitals, made orthogonal by Löwdin's method, and our own script averages over energy, so counts and shares are approximate.", "A shell's centre is the mean energy of the middle 80% of its filled states, over all its element's atoms, and its marks are the means around their 10% and 90% points. Its count includes its share of the bonds, so a formally empty shell has one too.", "What a shell has below the lowest energy that is counted, as in the 2s bands of N, O and F, is left out, so its count can be short.", "Energies are from the valence-band top, and states are counted down to −12 eV. A shell may have gaps between its marks, so its centre is a mean and needn't be a level. Weight in a distant band can pull a mark far out, and the centre too.", "The shares of the highest filled and the lowest empty state are means over any states that are degenerate with them. Those within 0.3 eV can differ, since a flatter band nearby can outweigh that state.", "The rest of the states lies in shells that aren't named, such as most elements' outer s, or in no orbital, as between the atoms.", "These states are calculated without spin–orbit coupling, which would split Br 4p.", "The remaining notes are on the crystal's structure and ground state.", "In a crystal of molecules, the gap in r²SCAN+rVV10 was typically 35 to 45% narrower than by G₀W₀ in our tests."], "structure": {"cell": {"a": 7.221, "b": 5.509, "c": 16.298, "beta": 89.91}, "sites": [["C", "2a", 0.1345, -0.0189, 0.418], ["C", "2a", 0.1681, 0.39, 0.9609], ["C", "2a", 0.1764, 0.0394, 0.4988], ["C", "2a", 0.1882, 0.1334, 0.3544], ["C", "2a", 0.1965, 0.425, 0.0442], ["C", "2a", 0.2229, 0.5664, 0.9049], ["C", "2a", 0.2465, 0.5, 0.2232], ["C", "2a", 0.2712, 0.2533, 0.5157], ["C", "2a", 0.2796, 0.6386, 0.0725], ["C", "2a", 0.283, 0.3486, 0.3708], ["C", "2a", 0.307, 0.6914, 0.1608], ["C", "2a", 0.3074, 0.7787, 0.9324], ["C", "2a", 0.3233, 0.4073, 0.4522], ["C", "2a", 0.3356, 0.8145, 0.0156], ["C", "2a", 0.3525, 0.5126, 0.3035], ["H", "2a", 0.0596, 0.816, 0.4042], ["H", "2a", 0.1033, 0.2245, 0.9396], ["H", "2a", 0.1335, 0.9193, 0.5482], ["H", "2a", 0.1509, 0.2851, 0.0864], ["H", "2a", 0.1547, 0.0818, 0.292], ["H", "2a", 0.2008, 0.5371, 0.8399], ["H", "2a", 0.2492, 0.3168, 0.1983], ["H", "2a", 0.3025, 0.3024, 0.5786], ["H", "2a", 0.3565, 0.7007, 0.3243], ["H", "2a", 0.3503, 0.9161, 0.8887], ["H", "2a", 0.3957, 0.5748, 0.4659], ["H", "2a", 0.4011, 0.9784, 0.0379], ["O", "2a", 0.3693, 0.8846, 0.1846], ["N", "2a", 0.3208, 0.5749, 0.6925], ["N", "2a", 0.3928, 0.7542, 0.7045], ["N", "2a", 0.4495, 0.9592, 0.7196], ["Br", "2a", 0.0186, 0.0782, 0.759]], "relaxed_in": "r²SCAN+rVV10", "starting_structure": "a measured one from the Crystallography Open Database"}, "values": {"filled_shells": {"C 2p": {"electrons_per_atom": 2.8, "centre_eV": -4.39, "lower_mark_eV": -9.1, "upper_mark_eV": -0.6}, "H 1s": {"electrons_per_atom": 0.7, "centre_eV": -5.27, "lower_mark_eV": -9.3, "upper_mark_eV": -2.5}, "O 2p": {"electrons_per_atom": 4.6, "centre_eV": -3.21, "lower_mark_eV": -6.5, "upper_mark_eV": -0.4}, "N 2p": {"electrons_per_atom": 3.0, "centre_eV": -4.75, "lower_mark_eV": -8.0, "upper_mark_eV": -0.5}, "Br 4p": {"electrons_per_atom": 5.0, "centre_eV": -1.89, "lower_mark_eV": -4.8, "upper_mark_eV": -0.8}}, "shares_within_0.3_eV_of_the_valence_band_top_percent": {"C 2p": 64, "N 2p": 19, "O 2p": 9, "Br 4p": 7, "H 1s": 1, "the rest": 1}, "shares_within_0.3_eV_of_the_conduction_band_bottom_percent": {"C 2p": 63, "O 2p": 20, "Br 4p": 11, "N 2p": 1, "H 1s": 1, "the rest": 5}, "shares_of_the_highest_filled_state_percent": {"C 2p": 82, "N 2p": 12, "Br 4p": 4, "H 1s": 1, "the rest": 1}, "shares_of_the_lowest_empty_state_percent": {"C 2p": 64, "O 2p": 19, "Br 4p": 10, "N 2p": 2, "H 1s": 1, "the rest": 5}}, "ground_state": {"method": "r²SCAN+rVV10", "program": "our DFT code", "energy_above_hull_meV_per_atom": 327, "magnetic_order": "none"}, "notes_on_the_results": {"notes": ["The remaining notes are on the crystal's structure and ground state.", "Its volume ends 8% smaller than in the measured structure from which it began. The calculation leaves out thermal and zero-point expansion."]}, "run_times": {"this_property": ["Our DFT code, r²SCAN+rVV10 single point with density of states (64 atoms, 60 k-points, 320-point k-mesh for the density of states): 2.6 min on 16 vCPUs (AMD EPYC)."]}}